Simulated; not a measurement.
{"formula": "Ba2GeSb4S10", "space_group": "P4_2/mbc", "property": "point defect", "of": {"defect": "Sb vacancy", "site": ["Sb", "8h", 0.1309, 0.4126, 0]}, "method": {"name": "HSE06 supercell at one k-point, with the atoms held where r²SCAN+rVV10 left them after a search in PBEsol, and corrected for its size", "program": "VASP 6.6.1, with our DFT code for the band gap and the permittivities, and pydefect 0.10.1 for the correction"}, "notes": ["Charges from +1 to −3 were calculated, in a supercell of 68 atoms whose images lie 11.4 Å apart. There, at one mean-value k-point, away from Γ, VASP relaxed 28 defect structures with PBEsol, and then, with r²SCAN+rVV10, the best at each charge that the defect held. A relaxation stops, often at its first step in the second functional, once it is predicted to gain under 4 meV more in the first or 8 meV in the second, and that gain is counted. One that runs out of steps may have up to 50 meV left. The size correction (after Kumagai and Oba) uses a static permittivity of 18 to 26 by axis. Of two sites it is on the one that is lowest at a charge of −3, by 0.57 eV in PBEsol. Its other charges were started only there, and on another site its levels may differ.", "At a charge of −1 or above, the vacancy's holes can bond the anions around it in many ways. So further starting structures brought those anions together, or moved one towards the empty site. The most promising new structures, if any, were also relaxed in r²SCAN+rVV10, and count where it finds them clearly lower. A still lower one isn't ruled out.", "Only the nearest neighbours are listed, so longer bonds may be left out.", "The remaining notes are on the crystal's structure and ground state.", "The gap in r²SCAN+rVV10 is typically 20 to 30% too narrow, by our tests."], "caution": "Some of these results are doubtful; see the notes after them.", "values": {"host_band_gap_eV": 1.85, "stable_charges": [1, -1, -3], "further_charges_may_be_stable": true, "transition_levels": [{"charges": "+1/-1", "above_valence_band_eV": 1.04, "below_conduction_band_eV": 0.82}, {"charges": "-1/-3", "above_valence_band_eV": 1.19, "below_conduction_band_eV": 0.67}]}, "structure": {"cell": {"a": 11.393, "c": 13.569}, "sites": [["Ba", "8g", 0.2334, 0.7334, 0.25], ["Ge", "4b", 0, 0, 0.25], ["Sb", "8h", 0.039, 0.845, 0], ["Sb", "8h", 0.1309, 0.4126, 0], ["S", "8h", 0.2306, 0.7437, 0], ["S", "16i", 0.0192, 0.1531, 0.3492], ["S", "16i", 0.021, 0.3185, 0.1335]], "relaxed_in": "r²SCAN+rVV10", "starting_structure": "a measured one from the Crystallography Open Database"}, "ground_state": {"method": "r²SCAN+rVV10", "program": "our DFT code", "energy_above_hull_meV_per_atom": 0, "magnetic_order": "none"}, "notes_on_the_results": {"notes": ["VASP then ran HSE06 on five of the defect's structures and on the perfect cell, with the atoms held. Those are the states that were stable in r²SCAN or might become so, and the hybrid hasn't tested any other charge. The valence-band top is the perfect cell's highest level, moved by r²SCAN's step from its k-point to the true top, and the gap of 1.9 eV is HSE06's by our DFT code. These values leave out spin–orbit coupling, which hardly changes the ground state's gap.", "As the Fermi level rises through the gap, the defect's charge goes from +1 to −1, then −3. (+1/−1) lies 1.04 eV above the valence-band top and 0.82 eV below the conduction-band bottom. It takes more than one electron at once (negative U), and there the charge 0 lies 0.59 eV higher. (−1/−3) lies 1.19 eV above the valence-band top and 0.67 eV below the conduction-band bottom. It takes more than one electron at once (negative U), and there the charge −2 lies 0.62 eV higher.", "Counting from the valence-band top, the study from r²SCAN+rVV10's energies, in the same gap, has (+1/−1) at 0.94 eV; (−1/−3) at 1.07 eV.", "At a charge of −3, one Sb atom nearby moves 1.0 Å, to lie between two empty sites, and then has 3 S at 2.41 to 2.60 Å. At a charge of −1, one S atom nearby moves 1.4 Å towards the site, and then has 1 S at 2.09 Å. At a charge of +1, one S atom nearby moves 2.2 Å, into the empty site, and then has 2 S at 2.07 to 2.09 Å.", "The study in r²SCAN has these doubts, which the hybrid hasn't tested. With the Fermi level at the conduction-band bottom, Ge on Sb's site and a distant vacancy of Ge together cost 1.3 eV less, so there this vacancy may turn into such a pair."], "on_the_method": {"known_error": "This sort of defect wasn't checked systematically, but donors' levels deeper than 0.1 eV were 0.3 eV from measured ones on average, and anion vacancies' 0.5 eV."}}, "run_times": {"this_property": ["Our DFT code, r²SCAN single point, 2 runs (68 atoms): 13 s (8 k-points) and 27 s (36 k-points) on 16 vCPUs (AMD EPYC).", "Our DFT code, r²SCAN single point with band energies, 3 runs (68 atoms): from 19 s (8 k-points, bands at 3 k-points) to 44 s (8 k-points, bands at 21 k-points) on 16 vCPUs (AMD EPYC), summing to 94 s.", "Our DFT code, HSE06 single point (68 atoms, 2 k-points): 6.5 min on 32 vCPUs (AMD EPYC).", "Our DFT code, r²SCAN DFPT Γ-point phonons, permittivity and Born charges with their ground state (68 atoms, 3×3×3 k-mesh, further k-points of its own for the field's response): 12 min on 16 vCPUs (AMD EPYC).", "pydefect, finite-size charge corrections, 34 runs: 2 to 4 s each on 4 vCPUs, summing to 83 s.", "Its runs, timed or not, include those on the perfect crystal, and the semilocal search for the defect's structures."]}}